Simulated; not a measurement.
{"formula": "Co6OF11", "space_group": "C2", "property": "effective masses", "method": {"name": "r²SCAN+U without spin–orbit coupling or phonons, as the bare bands' conductivity masses, averaged over each edge's carriers at 300 K", "program": "The DFT code and BoltzTraP2 26.3.1"}, "notes": ["A carrier's mass is the harmonic mean over directions.", "The distance to the next band is the least at one k-point, among the states within 0.1 eV of the edge.", "A density-of-states mass is that of one band with both spins which would hold as many carriers.", "The moments are held in their order, which a real crystal may have lost at 300 K. Another order, even of nearly the same energy, can halve or double a heavy mass.", "Values are capped at 50 mₑ. A heavier mass is only rough, and the interpolation's noise can make it far too light.", "The calculated cell is nearly 3 copies of a smaller one. That folds the bands, so the next band can be the same one, brought from another wavevector.", "These masses can depend strongly on the U, and with the same U two codes differed by a quarter in one of our tests. Real carriers in such a crystal may hop as small polarons, which are left out.", "The remaining notes are on the crystal's structure and ground state.", "In our tests on five chlorides and bromides, the gap in r²SCAN with a U was up to 1.5 eV too narrow. We have tested no fluoride, whose gap may be several eV too narrow.", "r²SCAN+U can choose the wrong magnetic order, or give one to a crystal that really has none."], "caution": "Some of these results are doubtful; see the notes after them.", "values": {"electron_mass_mₑ": 13, "electron_masses_by_direction_mₑ": {"along b": 4.7, "at 2° from the normal to the bc plane": "over 50", "at 2° from c": "over 50"}, "electron_density_of_states_mass_mₑ": 12, "effective_density_of_conduction_states_at_300_K_per_cm3": 1.1e+21, "distance_to_the_next_conduction_band_of_its_spin_eV": 0.22, "distance_to_the_conduction_bottom_of_the_other_spin_eV": 2.15, "hole_mass_mₑ": 21, "hole_masses_by_direction_mₑ": {"at 5° from the normal to the bc plane": 17, "along b": 18, "at 5° from c": 34}, "hole_density_of_states_mass_mₑ": 18, "effective_density_of_valence_states_at_300_K_per_cm3": 2e+21, "distance_to_the_next_valence_band_of_its_spin_eV": 0.0, "distance_to_the_valence_top_of_the_other_spin_eV": 0.03}, "structure": {"cell": {"a": 9.189, "b": 6.522, "c": 7.373, "beta": 111.03}, "sites": [["Co", "2a", 0, 0, 0], ["Co", "2b", 0, 0.0383, 0.5], ["Co", "4c", 0.16, 0.5376, 0.1611], ["Co", "4c", 0.168, 0.5374, 0.6672], ["O", "2a", 0, 0.7325, 0], ["F", "2a", 0, 0.3134, 0], ["F", "4c", 0.0637, 0.5338, 0.3691], ["F", "4c", 0.0968, 0.037, 0.2927], ["F", "4c", 0.1704, 0.2322, 0.6647], ["F", "4c", 0.1703, 0.8429, 0.6672], ["F", "4c", 0.2284, 0.0326, 0.0335]], "relaxed_in": "r²SCAN+U (U = 2.3 eV on Co)", "starting_structure": "a calculated one from the Materials Project"}, "ground_state": {"method": "r²SCAN+U", "program": "dft", "energy_above_hull_meV_per_atom": 23, "magnetic_order": "ferrimagnetic", "kind_of_order_is_decided_in_this_method": false}, "notes_on_the_results": {"notes": ["Electrons: 4.72 mₑ along b, 100 at 2° from the normal to the bc plane and 530 at 2° from c, with a harmonic mean of 13.4. Their density-of-states mass, that of one band with both spins which would hold as many carriers as all their valleys do, is 12.1 mₑ. At the edge's own wavevector, the next band of its spin lies 0.30 eV higher. Among the states within 0.1 eV of the edge, that vertical distance falls to about 0.22 eV. The other spin's edge lies about 2.15 eV higher.", "The gap of these bands, 1.54 eV, is well under HSE06's, 2.62, but HSE06 can overstate the gaps of such compounds, so either may be the nearer."], "on_the_method": {"known_error": "We have no test on magnets or on bands as narrow as its electrons' and holes', whose masses depend strongly on the functional and the U, and whose real carriers often hop as small polarons."}}, "run_times": {"this_property": ["r²SCAN+U single point with band energies, 5 runs (18 atoms, 192 k-points, spin-polarised): from 38 s (bands at 307 k-points) to 2.5 min (bands at 320 k-points) on 16 vCPUs, summing to 7.3 min.", "BoltzTraP2, band interpolation and Boltzmann transport (18 atoms, 12 bands, 351 irreducible k-points): 5 s on 4 vCPUs (Intel Xeon).", "Together these used 2.0 vCPU-hours."]}}